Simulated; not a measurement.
{"formula": "Yb3Rh2H12", "space_group": "P-3m1", "property": "spin–orbit splittings at the band edges", "method": {"name": "r²SCAN with spin–orbit coupling", "program": "dft", "known_error": "In our tests on 11 semiconductors with no atom heavier than tellurium, r²SCAN's split-off energies were typically 5% under the measured ones (in Carrier and Wei, arXiv:cond-mat/0403409), while its gaps are usually too narrow, and its spin splittings have had only one test against measurement (Sakano et al., arXiv:1205.3005)."}, "notes": ["The bands, and so the gap, were made self-consistent with spin–orbit coupling, with no atom moved.", "The remaining notes are on the crystal's structure and ground state.", "r²SCAN binds trivalent Yb too weakly, by about 0.6 eV for each Yb atom beyond its usual error, and divalent YbCl₂ by 0.4, in our tests against measurement.", "r²SCAN puts ytterbium's filled 4f states too high, so the real gap may be much wider than r²SCAN's."], "structure": {"cell": {"a": 4.832, "c": 8.121}, "sites": [["Yb", "1a", 0, 0, 0], ["Yb", "2d", "1/3", "2/3", 0.364], ["Rh", "2d", "1/3", "2/3", 0.7472], ["H", "6i", 0.1715, 0.8285, 0.6269], ["H", "6i", 0.4936, 0.5064, 0.8675]], "relaxed_in": "r²SCAN", "starting_structure": "a guess, made by putting other elements into another crystal's structure, and relaxing or resizing it with learned potentials"}, "values": {"r²SCAN_gap_without_the_coupling_eV": 0.07, "r²SCAN_gap_with_the_coupling_eV": 0.0}, "ground_state": {"method": "r²SCAN", "program": "dft", "energy_above_hull_meV_per_atom": 0, "magnetic_order": "none"}, "notes_on_the_results": {"notes": ["With the coupling any gap is under 0.05 eV in this functional, so there are no band edges to tell of.", "The remaining notes are on the crystal's structure and ground state.", "Spin–orbit coupling takes the ground state's density of states at the Fermi level from 0.00 to 2.53 per eV per atom."]}, "run_times": {"this_property": ["r²SCAN+SOC single point with band energies (17 atoms, 196 k-points, with a search for the band edges over many further k-points): 21 s on 16 vCPUs (Intel Xeon)."]}}